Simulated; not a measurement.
{"formula": "Zn5TeSe4", "space_group": "I-4m2", "property": "lattice thermal conductivity", "of": {"temperature_K": 300}, "method": {"name": "the phonons' Boltzmann equation with three-phonon, four-phonon and isotope scattering, and wave-like tunnelling between branches, on forces from r²SCAN", "program": "The DFT code, phono3py 4.13 and FourPhonon 1.3, with our own scripts for the force constants", "known_error": "In our test of r²SCAN near 300 K on 44 crystals that are bonded in three dimensions, it lay typically 13% above single crystals' measured values and 50% above polycrystals', and one in ten was off by a factor of 2."}, "notes": ["Te and Se are ordered here on sites with like surroundings, over which a real sample may mix them at random. The conductivity is the ordered model's. Scattering by disorder is left out, so the disordered alloy's may be several times lower, above all where it mixes unlike masses.", "The conductivity is a mean over directions, for the perfect lattice as it is at 0 K, whether or not that survives to this temperature.", "The force constants were fitted to the forces in 128 randomly displaced supercells, with Born charges found by perturbation theory with r²SCAN.", "The strongest bonds set the cubic forces' share, which says little of a loosely held atom.", "The carriers' medians are weighted by the heat that each mode carries, and that of the free path needn't be the product of the other two. These medians follow whichever modes still carry the heat, so more scattering can raise them.", "Branches are counted from the lowest at each wavevector.", "The phonons' mesh has 1,014 wavevectors, and a listed mode's share of the heat is that of all its equivalent wavevectors together. The modes nearest Γ also stand for the longer waves that the mesh misses, so their shares, and those of the lowest frequencies, depend on the mesh. The four-phonon rates are sampled at random, so the lifetime and share of a mode that is scattered mostly that way can be far off.", "Tunnelling between branches is in the conductivity, and is left out of the shares of the heat and of the medians.", "The grains' walls are taken to scatter every phonon. The values by axis within one grain have the bulk crystal's tunnelling.", "An element's sites are numbered in the order in which the structure lists them.", "Wavevectors q are in the reciprocal axes of the conventional cell.", "The values leave out spin–orbit coupling.", "The remaining notes are on the crystal's structure and ground state.", "The gap in r²SCAN is typically 20 to 30% too narrow, by our tests.", "With spin–orbit coupling a gap in r²SCAN is usually too narrow, so it needn't be nearer the real one than the gap without."], "values": {"conductivity_W_per_m_K": 11, "conductivity_by_axis_W_per_m_K": {"a": 13, "b": 13, "c": 8.6}, "isotopically_pure_conductivity_W_per_m_K": 12, "conductivity_in_100_nm_grains_W_per_m_K": 5.4, "conductivity_by_axis_within_one_100_nm_grain_W_per_m_K": {"a": 6.4, "b": 6.4, "c": 3.6}, "frequency_below_which_heat_is_carried_in_100_nm_grains_cm-1": {"50%": 61, "90%": 118}, "percent_of_heat_by_the_lowest_three_branches_in_100_nm_grains": 38, "lattice_thermal_diffusivity_mm2_per_s": 6.9, "isochoric_heat_capacity_MJ_per_m3_K": 1.66, "heat_carriers": {"median_free_path_nm": 110, "median_speed_km_per_s": 2.2, "median_lifetime_ps": 49, "percent_of_heat_capacity_that_carries_half_the_heat": 1.2}, "frequency_below_which_heat_is_carried_cm-1": {"50%": 41, "90%": 96}, "percent_of_heat_by_frequency_cm-1": {"0 to 20": 12, "20 to 40": 36, "40 to 60": 21, "60 to 80": 14, "80 to 100": 8, "100 to 120": 4, "over 120": 5}, "percent_of_heat_by_branch": {"1": 23, "2": 18, "3": 21, "4": 5, "5": 5, "6": 4, "7 to 30": 25}, "modes_that_carry_the_most_heat": [{"branch": 3, "at": "q = (1/13, 0, 0)", "equivalent_wavevectors": 4, "frequency_cm-1": 28, "speed_km_per_s": 4.4, "lifetime_ps": 180, "percent_of_heat": 4.5}, {"branch": 3, "at": "q = (1/13, 0, 1/3)", "equivalent_wavevectors": 8, "frequency_cm-1": 35, "speed_km_per_s": 4.5, "lifetime_ps": 88, "percent_of_heat": 3.8}, {"branch": 2, "at": "q = (1/13, 0, 1/3)", "equivalent_wavevectors": 8, "frequency_cm-1": 16, "speed_km_per_s": 2.2, "lifetime_ps": 270, "percent_of_heat": 2.8}, {"branch": 1, "at": "q = (1/13, 0, 1/3)", "equivalent_wavevectors": 8, "frequency_cm-1": 15, "speed_km_per_s": 2.1, "lifetime_ps": 270, "percent_of_heat": 2.4}, {"branch": 1, "at": "q = (1/13, 1/13, 1/3)", "equivalent_wavevectors": 8, "frequency_cm-1": 20, "speed_km_per_s": 2.4, "lifetime_ps": 210, "percent_of_heat": 2.1}, {"branch": 3, "at": "q = (1/13, 1/13, 0)", "equivalent_wavevectors": 4, "frequency_cm-1": 36, "speed_km_per_s": 3.9, "lifetime_ps": 130, "percent_of_heat": 2.0}, {"branch": 3, "at": "q = (0, 0, 1/3)", "equivalent_wavevectors": 2, "frequency_cm-1": 15, "speed_km_per_s": 4.0, "lifetime_ps": 370, "percent_of_heat": 1.9}, {"branch": 2, "at": "q = (1/13, 0, 0)", "equivalent_wavevectors": 4, "frequency_cm-1": 17, "speed_km_per_s": 2.7, "lifetime_ps": 150, "percent_of_heat": 1.4}], "heat_capacity_weighted_anharmonic_linewidth_percent_of_frequency": 1.0, "cubic_forces_at_classical_thermal_displacements_percent_of_harmonic": 21, "four_phonon_percent_of_heat_carrying_phonons_scattering": 16, "tunnelling_percent_of_conductivity": 1}, "structure": {"cell": {"a": 4.078, "c": 28.681}, "sites": [["Zn", "2a", 0, 0, 0], ["Zn", "4e", 0, 0, 0.1937], ["Zn", "4e", 0, 0, 0.4033], ["Te", "2c", 0, 0.5, 0.25], ["Se", "4f", 0, 0.5, 0.0483], ["Se", "4f", 0, 0.5, 0.6451]], "relaxed_in": "r²SCAN", "starting_structure": "a calculated one from the Materials Project"}, "ground_state": {"method": "r²SCAN", "program": "dft", "energy_above_hull_meV_per_atom": 15, "magnetic_order": "none"}, "notes_on_the_results": {"notes": ["The conductivity would be 22% higher without four-phonon scattering, and 2% lower in the relaxation-time approximation.", "Our own correction for the longest sound waves, which phono3py's mesh samples poorly, gives 10% of the conductivity.", "Tunnelling isn't calculated again for the mean values without four-phonon scattering, with one isotope of each element and in grains, but is held at 0.17 W/(m K).", "By the fitted force constants, the lowest optical mode at Γ is 48 cm⁻¹, moving the atoms mostly perpendicular to c, with 46% of its kinetic energy on Zn (28% on Zn2 and 14% on Zn3), 31% on Te and 23% on Se (14% on Se1); and the lowest mode of the waves that double the cell, at the zone-boundary point q = (0, 0, 1), is 29 cm⁻¹, moving the atoms mostly perpendicular to c, with 43% of its kinetic energy on Zn (19% on Zn3 and 13% on Zn2), 36% on Se (18% on Se1 and 18% on Se2) and 20% on Te. Under 40 cm⁻¹ the fit can be off by tens of cm⁻¹, and can hide a weak instability.", "A separate calculation of its harmonic spectrum, by frozen waves, found no imaginary mode at its own wavevectors."]}, "run_times": {"this_property": ["Drawing of randomly displaced supercells: 1 s on 4 vCPUs (AMD EPYC).", "r²SCAN single point, 76 runs: from 10 s (40 atoms, 2×2×2 k-mesh) to 42 s (50 atoms, 18 k-points) on 16 vCPUs (AMD EPYC), summing to 22 min.", "r²SCAN single point, 56 runs: from 24 s (40 atoms, 6 k-points) to 40 s (50 atoms, 4 k-points) on 4 vCPUs (AMD EPYC), summing to 30 min.", "r²SCAN DFPT permittivity and Born charges with their ground state (10 atoms, 81 k-points, 392-point k-mesh for the density and further k-points of its own for the field's response): 61 s on 16 vCPUs (AMD EPYC).", "phono3py and FourPhonon, phonon Boltzmann transport with three-phonon scattering and randomly sampled four-phonon processes, after a fit of force constants to given forces (10 atoms, 1,014 three-phonon q-points): 4.8 min on 16 vCPUs (Intel Xeon).", "Together these used 9.5 vCPU-hours."]}}